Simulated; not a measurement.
{"formula": "KAl(CO3)(OH)2", "space_group": "Cmcm", "property": "refractive index and optical absorption", "method": {"name": "r²SCAN by independent particles, moved to HSE06's gap, without excitons, local fields, phonons or spin–orbit coupling", "program": "dft", "known_error": "In our tests on 54 crystals with direct gaps over 1.2 eV, it missed the refractive index measured below the gap by 3% on average, while Abbe numbers were about a quarter too high, and absorption near the edge was often only half the measured."}, "notes": ["Local fields, which are strong in a molecule or a molecular ion, would lower the index most along its bonds, and can halve the birefringence, though they hardly changed a carbonate's.", "The onsets share the error of HSE06's gap. In our tests on 19 crystals other than halides to which it gave over 6 eV, HSE06 missed the measured gap, mostly an edge of absorption, by 0.65 eV on average, and was usually too narrow.", "The remaining notes are on the crystal's structure and ground state.", "The gap in r²SCAN is typically 20 to 30% too narrow, by our tests."], "values": {"refractive_index_at_long_wavelengths": 1.55, "electronic_permittivity": 2.41, "refractive_index_at_589_nm": 1.56, "refractive_index_at_589_nm_by_polarisation": {"along a": 1.49, "along b": 1.61, "along c": 1.58}, "birefringence_at_long_wavelengths": 0.115, "birefringence_at_589_nm": 0.121, "abbe_number": 75, "onset_of_direct_absorption_at_1_per_μm_eV": 7.89, "onset_above_band_gap_eV": 0.67, "onset_of_direct_absorption_at_10_per_μm_eV": 8.01, "direct_absorption_at_589_nm_per_μm": 0, "efficiency_of_an_ideal_solar_cell_0.5_μm_thick_by_direct_absorption_percent": 0.0}, "measured": ["Measured: refractive index 1.544 (at 589 nm, greatest principal value).", "Measured: refractive index 1.502 (at 589 nm, least principal value).", "Measured: refractive index 1.54 (at 589 nm, middle principal value)."], "structure": {"cell": {"a": 6.272, "b": 11.956, "c": 5.641}, "sites": [["K", "4c", 0, 0.3419, 0.25], ["Al", "4a", 0, 0, 0], ["H", "8g", 0.2127, 0.5803, 0.25], ["C", "4c", 0, 0.788, 0.25], ["O", "4c", 0, 0.6819, 0.25], ["O", "8f", 0, 0.1584, 0.5505], ["O", "8g", 0.1998, 0.0131, 0.25]], "relaxed_in": "r²SCAN", "starting_structure": "a calculated one from the Materials Project"}, "ground_state": {"method": "r²SCAN", "program": "dft", "energy_above_hull_meV_per_atom": 0, "magnetic_order": "none"}, "notes_on_the_results": {"notes": ["Every transition is moved up by 1.23 eV, which makes the least direct gap 7.22 eV, as in HSE06. That is also its band gap.", "The transition across r²SCAN's least direct gap, at Γ, is forbidden or nearly so: its Kane energy 2|p|²/m is under 0.01 eV. The first transition at that point whose mean Kane energy is 1 eV or more lies 1.03 eV higher.", "Direct absorption that is under 1 per μm, but can still matter in a thick piece, begins at the least direct gap of 7.22 eV.", "Some polarisation reaches 1 per μm at 7.71 eV, and at 8.10 eV all of them do, a spread of 0.39 eV. By axis, it is first reached at 8.10 eV along a, 7.84 eV along b and 7.71 eV along c. In between, the strongest absorption falls back to 0.82 per μm, at 7.80 eV.", "Up to 14 eV, the mean ε₂, smoothed, has peaks of 4.3 at 8.8 eV and 1.6 at 12.3 eV."]}, "run_times": {"this_property": ["HSE06 single point with band energies (20 atoms, 36 k-points, bands at 4 k-points): 17 s on 16 vCPUs (AMD EPYC).", "r²SCAN single point with independent-particle optics, 2 runs (20 atoms, 96 k-points): 15 s (1 k-point for the optics, 37 empty bands) and 2.0 min (54 empty bands) on 4 vCPUs (AMD EPYC).", "Together these used 14 vCPU-minutes."]}}